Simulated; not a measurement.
{"formula": "Fe4Ni7Cu", "space_group": "P-1", "property": "electric field gradients and quadrupole couplings", "method": {"name": "r²SCAN", "program": "our DFT code", "known_error": "In our tests on 74 crystals, none a known magnet or with a U, 83 quadrupole couplings lay typically 10% from the measured ones, but small ones can be far off, and in four salts with nearly degenerate d orbitals Fe's Mössbauer splittings were mostly 1.6 to 3 times too large."}, "notes": ["The gradients are for atoms at rest. Vzz is the tensor's principal value of largest size. A coupling is the size of eQVzz/h, for the isotope's tabulated quadrupole moment Q (Stone, IAEA, INDC(NDS)-0833, 2021). A site's number counts its element's sites in the structure's order.", "The gradient at Ni1, Ni2, Ni3 and Ni4 is less sure than the known error says. In our repeats of gradients over 0.3 × 10²¹ V/m² that passed our other checks, our DFT code's and VASP's sizes differed by over a quarter at 17 of 48 sites of Ni and 12 of 44 of Ir, against 4% of all others.", "The gradients are those of the magnetic state, whose order, uneven filling of the orbitals or slight distortion can give a site a gradient or an asymmetry that the structure's symmetry forbids. Where it makes a site's atoms differ, the largest is given. An NQR line leaves out the hyperfine field of that order, which would split it.", "The remaining notes are on the crystal's structure and ground state.", "r²SCAN puts the magnetic metals Cr, Fe and Co too low in energy beside many of their compounds, so one that has been made can seem unstable, most of all where that element is among its competing phases.", "r²SCAN can give a metal moments that are too large, or that the real one lacks, and can choose the wrong order."], "caution": "Some of these results are doubtful; see the notes after them.", "values": {"sites": {"Fe1": {"Vzz_1e21_V_per_m2": -1.6, "asymmetry": 0.88}, "Fe2": {"Vzz_1e21_V_per_m2": 2.01, "asymmetry": 0.43}, "Ni1": {"Vzz_1e21_V_per_m2": -2.04, "asymmetry": 0.83, "isotope": "61Ni", "quadrupole_coupling_size_MHz": 8.0, "highest_NQR_line_MHz": 4.44}, "Ni2": {"Vzz_1e21_V_per_m2": -0.55, "asymmetry": 0.35, "isotope": "61Ni", "quadrupole_coupling_size_MHz": 2.16, "highest_NQR_line_MHz": 1.1}, "Ni3": {"Vzz_1e21_V_per_m2": 0.82, "asymmetry": 0.33, "isotope": "61Ni", "quadrupole_coupling_size_MHz": 3.21, "highest_NQR_line_MHz": 1.64}, "Ni4": {"Vzz_1e21_V_per_m2": 1.38, "asymmetry": 0.92, "isotope": "61Ni", "quadrupole_coupling_size_MHz": 5.42, "highest_NQR_line_MHz": 3.06}, "Cu": {"Vzz_1e21_V_per_m2": 0.97, "asymmetry": 0.88, "Vzz_axis": "at 30° to its shortest bond (to Fe)", "isotope": "63Cu", "quadrupole_coupling_size_MHz": 5.15, "highest_NQR_line_MHz": 2.89}}}, "structure": {"cell": {"a": 4.368, "b": 4.98, "c": 6.569, "alpha": 78.55, "beta": 71.9, "gamma": 89.77}, "sites": [["Fe", "2i", 0.1791, 0.9243, 0.3287], ["Fe", "2i", 0.3237, 0.3383, 0.6669], ["Ni", "1a", 0, 0, 0], ["Ni", "2i", 0.1691, 0.4162, 0.3377], ["Ni", "2i", 0.3294, 0.8364, 0.6641], ["Ni", "2i", 0.4996, 0.2505, 0.9965], ["Cu", "1c", 0, 0.5, 0]], "relaxed_in": "r²SCAN", "starting_structure": "a calculated one from the Alexandria database"}, "ground_state": {"method": "r²SCAN", "program": "our DFT code", "energy_above_hull_meV_per_atom": 78, "magnetic_order": "ferromagnetic"}, "notes_on_the_results": {"notes": ["By Löwdin's projections, Cu's d orbitals hold 9.73 electrons, and dxy + dx²−y² − (dxz + dyz)/2 − dz² is +0.02, with z along the axis of Vzz. These counts move charge from anions to cations, so they compare only between sites with like neighbours, and to about 0.03 electron. A positive imbalance makes Vzz more positive, but uneven p orbitals, which aren't counted, often outweigh it.", "At Fe1, Fe2, Ni1, Ni2, Ni3 and Ni4, a coarser mesh of k-points may change the gradient by up to a quarter, or by 0.04 × 10²¹ V/m² where it is small.", "Where the asymmetry is near 1, Vzz's sign and axis say little."]}, "run_times": {"this_property": ["Our DFT code, r²SCAN single point with electric field gradients, 2 runs (12 atoms, spin-polarised): 4.1 min (1,512 k-points) and 5.0 min (700 k-points) on 16 vCPUs.", "Our DFT code, r²SCAN single point (12 atoms, 700 k-points, spin-polarised): 2.1 min on 16 vCPUs (AMD EPYC).", "Together these used 3.0 vCPU-hours."]}}